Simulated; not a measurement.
{"formula": "CuO", "space_group": "P2/m", "property": "the optical frequencies, with the atoms that move in each", "method": {"name": "lattice dynamics at Γ, starting from the crystal as relaxed in r²SCANh", "program": "our DFT code", "run_in": "r²SCANh", "as_run": ["Our DFT code calculated the vibrations at Γ from displacements in r²SCANh, for the relaxed crystal, in its magnetic order and averaged over that order's domains. The force constants come from a coarser k-mesh than usual, on which soft polar vibrations come out too soft."], "in_general": "The harmonic frequencies at the zone centre of the primitive cell are calculated in the ground state's own method and magnetic order, for a metal or an insulator. They leave out the longitudinal shift, anharmonicity and the rest of the zone, so they can't show that a crystal is stable. Against 15 or more crystals' measurements, r²SCAN's and HSE06's highest frequency was typically 2 or 3% off, more if soft. Our DFT code gives the force constants, or VASP the forces on displaced atoms, from which our own scripts take them. The scripts impose the crystal's symmetry and the acoustic sum rule, and find the modes."}, "notes": ["Our DFT code calculated the vibrations at Γ from displacements in r²SCANh, for the relaxed crystal, in its magnetic order and averaged over that order's domains. The force constants come from a coarser k-mesh than usual, on which soft polar vibrations come out too soft."], "structure": {"cell": {"a": 2.884, "b": 2.878, "c": 5.139, "beta": 94.24}, "sites": [["Cu", "1a", 0, 0, 0], ["Cu", "1h", 0.5, 0.5, 0.5], ["O", "2m", 0.4669, 0, 0.7495]], "relaxed_in": "r²SCANh", "starting_structure": "a measured one from the Crystallography Open Database"}, "values": {"lowest_optical_vibration_at_Γ_in_cm⁻¹": 178, "highest_vibration_at_Γ_without_the_longitudinal_shift_in_cm⁻¹": 679}, "notes_on_the_results": {"notes": ["Optical vibrations at Γ in cm⁻¹, each with the element that has the largest share of its kinetic energy: 178 (95% Cu), 179 (95% Cu), 319 (100% O), 331 (100% Cu), 337 (100% O), 496 (75% O), 509 (75% O), 561 (80% O), 679 (100% O). In a polar crystal these are the transverse frequencies.", "Each element's frequency in cm⁻¹, if one of its atoms moved in every primitive cell, all in step, with the other atoms held, as a root mean square over sites and directions: Cu 245 and O 467. That leaves out the forces between an atom and its own copies, the nearest 2.9 Å away, so an atom that moved alone could be far faster. The root mean square of all the frequencies at Γ, with the three acoustic ones as zero, is 373 cm⁻¹."]}, "run_times": {"this_calculation": ["Our DFT code, r²SCANh finite-difference Γ-point phonons with their ground state (8 atoms, 48 k-points, spin-polarised): 32 min on 16 vCPUs (AMD EPYC)."]}}